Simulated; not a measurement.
{"formula": "Ag2ReCl6", "space_group": "R-3", "property": "electronic permittivity and Born charges", "method": {"name": "HSE06 perturbation theory, with the ions held, on the structure from r²SCAN+rVV10, in its magnetic order and averaged over that order's domains", "program": "dft", "known_error": "In our tests of HSE06 on 15 magnetic insulators, beside four in which it gave no value or didn't finish, the electronic permittivity was typically 6% from the measured one, and no crystal's mean error was much over 10%, except in two compounds of Eu, whose values were 20 and 51% too high, but no tested crystal was made of layers or chains or had a moment on a 4d or 5d metal."}, "notes": ["The indices and the reflectance, at normal incidence, hold well below the gap and above the vibrations, and the polarisability is by Clausius and Mossotti's relation. A single permittivity is a mean over directions, and the single index and the reflectance follow from the mean electronic permittivity. The principal indices are listed lowest first, and the birefringence is their spread.", "Tensors have x along a and y in the plane of a and b, and a Born tensor is that of the atom at its site's listed position, with a row for each direction of the field.", "The structure's stability wasn't tested in HSE06.", "The values leave out spin–orbit coupling.", "The remaining notes are on the crystal's structure and ground state.", "Without a U, the gap in r²SCAN+rVV10 of a compound with moments on an open d shell can be several times too narrow.", "With spin–orbit coupling a gap in r²SCAN+rVV10 is usually too narrow, so it needn't be nearer the real one than the gap without.", "The magnetic orders were compared without spin–orbit coupling, which is strong on Re, and can change which is lowest.", "r²SCAN+rVV10 can choose the wrong magnetic order, or give one to a crystal that really has none."], "caution": "Some of these results are doubtful; see the notes after them.", "values": {"electronic_permittivity": 4.14, "refractive_index": 2.03, "principal_refractive_indices": [2.001, 2.051, 2.051], "birefringence": 0.05, "reflectance_below_the_gap": 0.116, "electronic_polarisability_Å3_per_formula_unit": 24.7, "electronic_permittivity_tensor": [[4.21, 0, 0], [0, 4.21, 0], [0, 0, 4.0]], "born_charges_e": [{"site": "Ag", "mean": 1.33, "tensor": [[1.36, 0.16, 0], [-0.16, 1.36, 0], [0, 0, 1.27]]}, {"site": "Re", "mean": 3.89, "tensor": [[3.82, -0.66, 0], [0.66, 3.82, 0], [0, 0, 4.01]]}, {"site": "Cl", "mean": -1.09, "tensor": [[-0.75, -0.33, 0.31], [-0.44, -1.43, 0.62], [0.33, 0.58, -1.09]]}]}, "structure": {"cell": {"a": 6.497, "c": 16.615}, "sites": [["Ag", "6c", 0, 0, 0.2372], ["Re", "3a", 0, 0, 0], ["Cl", "18f", 0.0142, 0.399, 0.7485]], "relaxed_in": "r²SCAN+rVV10", "starting_structure": "a measured one from the Crystallography Open Database"}, "ground_state": {"method": "r²SCAN+rVV10", "program": "dft", "energy_above_hull_meV_per_atom": 0, "magnetic_order": "antiferromagnetic"}, "notes_on_the_results": {"notes": ["Those differ slightly, which adds to the error of any difference between the runs, and can by itself fail a check.", "The field's k-mesh was a little too coarse. So HSE06's response is corrected by half of the change that PBEsol+U shows from that mesh to a converged one, since HSE06's electronic permittivity changed by about that share in our tests. Uncorrected, the mean electronic permittivity is 4.08.", "Where the gap without exact exchange is narrow or closed, as it is here, HSE06's electronic permittivity can be far off.", "The remaining notes are on the crystal's structure and ground state.", "The crystal's relaxation moved far from the starting structure.", "In its magnetic order, a distortion strains the crystal by up to 0.4% and shifts atoms by up to 0.02 Å, which is averaged out in the structure that is given."]}, "run_times": {"this_property": ["HSE06 single point (18 atoms, 12 k-points, spin-polarised): 32 s on 16 vCPUs (AMD EPYC).", "HSE06 DFPT permittivity and Born charges with their ground state (18 atoms, 12 k-points, spin-polarised): 19 min on 32 vCPUs (AMD EPYC).", "PBEsol+U single point (18 atoms, 24 k-points, spin-polarised): 19 s on 4 vCPUs (AMD EPYC).", "PBEsol+U single point (18 atoms, 96 k-points, spin-polarised): 16 s on 16 vCPUs (AMD EPYC).", "PBEsol+U single point with band energies, 3 runs (18 atoms, 96 k-points, spin-polarised): from 16 s (bands at 15 k-points) to 34 s (bands at 114 k-points) on 16 vCPUs (AMD EPYC), summing to 76 s.", "PBEsol+U DFPT permittivity and Born charges with their ground state (18 atoms, 12 k-points, spin-polarised): 75 s on 16 vCPUs (AMD EPYC).", "PBEsol+U DFPT permittivity and Born charges with their ground state (18 atoms, 36 k-points, further k-points of its own for the field's response, spin-polarised): 65 s on 16 vCPUs (AMD EPYC).", "Together these used 12 vCPU-hours."]}}